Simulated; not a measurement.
{"reaction": "Hf(NMe2)4 + NH3 → Hf(NH2)(NMe2)3 + HNMe2", "what": "Exchange of NMe2 in tetrakis(dimethylamido)hafnium (TDMAH) with NH3, in the gas", "ligands": {"NMe2": "dimethylamido", "NH2": "amido"}, "about": "Each species is calculated as one uncharged molecule in vacuum, in its lowest form found, whatever its form in a real solid, liquid or vapour. Molecules are chosen to fill series, and some have never been made.", "series": ["Exchange of NMe2 in M(NMe2)4 with NH3, in the gas", "Exchange of X in HfX4 with NH3, in the gas", "Exchange of NMe2 in Hf(NMe2)4 with a co-reactant, in the gas"], "method": {"program": "The DFT code, in Gaussian basis sets, with all electrons and scalar relativity (X2C).", "structures": "Shapes, conformers and spins were searched with the learned potential OrbMol-v2. The lowest few of each spin were then relaxed in PBE0-D3(BJ), which also gave the harmonic vibrations. That used x2c-TZVPPall on C and H, and the energies' basis on other atoms.", "energies": "Single points on those structures, each with a search for lower electronic states, in x2c-TZVPPall (quadruple zeta from K on) with added diffuse functions, and with no counterpoise correction. Open shells are unrestricted, and so is a singlet where that lowers it. Each species has the spin that is lowest in ωB97M-V, which is the main method. ωB97M(2) is a double hybrid.", "CCSD(T)": "On restricted Hartree–Fock orbitals, in x2c-TZVPPall, plus MP2's change on going to x2c-QZVPPall with added diffuse functions. Hf to Hg instead have cc-pwCVTZ-PP and cc-pwCVQZ-PP, with core potentials. The valence is correlated, with any shells just under it, and the rest is frozen. It isn't extrapolated to a complete basis.", "thermal_terms": "An ideal gas at 1 bar, of rigid rotors with PBE0-D3(BJ)'s unscaled harmonic vibrations. The entropy of modes under about 100 cm⁻¹ is damped by Grimme's formula. Only one conformer counts, so entropies and free energies of floppy molecules are rough. All the methods share these terms, and the spin–orbit shift.", "charges_and_bond_orders": "Intrinsic charges and spin populations come from the DFT code's own form of intrinsic atomic orbitals, and bond orders are Wiberg–Mayer indices in similar orbitals.", "spin_orbit_coupling": "Its shift is that of self-consistent two-component PBE0, in a triple-zeta basis with spin–orbit core potentials on heavy atoms. A light degenerate radical has its first-order lowering instead, and a free F, Cl or Br atom has its hydride's shift plus that lowering (an atom's from the DFT code's built-in PBE atom)."}, "check_against_measurements": "This reaction counts as unchecked, as the check had too few cases like it. On 30 measured exchange enthalpies (nearly all the mean, per ligand, of replacing all of a centre's halides, methyls or hydrides with HF or water), ωB97M-V is off by a mean of 5 kJ/mol (11%), and passes the marks that were set beforehand.", "check_of_the_search": "Of 139 random reactions that were searched again, with 2.5 times the effort and other random starts, 0 of 263 species and 2 of 32 saddles came out over 4 kJ/mol lower. The largest fall in a barrier was 41 kJ/mol (13%). The reaction enthalpies moved by a mean of 0.1 kJ/mol (0.04%). That leaves out 1 whose repeat hadn't ended.", "products_less_reactants": {"enthalpy_at_298_K_kJ_per_mol": {"ωB97M-V": 4.5, "PBE0-D3(BJ)": 6.8, "r²SCAN-D4": 5.5, "ωB97M(2)": 7.9, "CCSD(T)": 8.2}, "agreement": "The 5 values agree on its sign. They span 4 kJ/mol, or 82% of ωB97M-V's.", "its_parts_kJ_per_mol": {"ωB97M-V electronic energy": 3.9, "spin–orbit shift": 0.1, "PBE0-D3(BJ) zero-point energy": 3.9, "heating to 298 K": -3.5}, "PBE0-D3(BJ)_entropy_at_298_K_J_per_mol_K": 32, "ωB97M-V_Gibbs_energy_at_1_bar_kJ_per_mol": {"298 K": -5, "500 K": -13, "700 K": -22}, "D3(BJ)_dispersion's_part_of_PBE0's_value_kJ_per_mol": 10.1}, "barrier": {"path": "One step, in the reactant's spin, in which one molecule of the co-reactant binds to the centre, and passes a hydrogen to the leaving ligand's donor atom. No other mechanism was searched, and one may be faster. Any complex of the two reactants isn't calculated here. Where a Lewis acid meets a base such as NH3 or H2O, the barrier from their complex can be higher by 100 kJ/mol or more.", "search": "It's the lowest found in 40 tries with the learned potential OrbMol-v2, refined in PBE0-D3(BJ). Only the potential's own saddle, which lies close by, was followed downhill to both sides.", "check_against_measurements": "This kind of step is unchecked, as the check had no such case. A check on 9 measured activation energies (of β-hydride elimination from alkyls of B, Al and Ga, and of the decay of SiH4, Si2H6 and GeH4) missed its marks, as only 5 gave a saddle in PBE0. With ωB97M-V added for such saddles, 9 of the same cases give one, and ωB97M-V is off by a mean of 10 kJ/mol (6.3%), and most on Si2H6, whose saddle lies under its products. Its changes between like molecules are 83% off, and too few are clear for a verdict.", "from_the_separate_reactants_to_the_saddle_without_tunnelling": {"enthalpy_at_298_K_kJ_per_mol": {"ωB97M-V": 8.7, "PBE0-D3(BJ)": 5.3, "r²SCAN-D4": 3.7, "ωB97M(2)": 9.9, "CCSD(T)": 8.2}, "agreement": "The 5 values leave its sign open, as at least one is within 4 kJ/mol of zero. They span 6 kJ/mol, or 71% of ωB97M-V's.", "its_parts_kJ_per_mol": {"ωB97M-V electronic energy": 15.4, "spin–orbit shift": 0.4, "PBE0-D3(BJ) zero-point energy": -0.6, "heating to 298 K": -6.4}, "PBE0-D3(BJ)_entropy_at_298_K_J_per_mol_K": -176, "ωB97M-V_Gibbs_energy_at_1_bar_kJ_per_mol": {"298 K": 61, "500 K": 95, "700 K": 127}, "D3(BJ)_dispersion's_part_of_PBE0's_value_kJ_per_mol": -18.1}, "saddle_in_PBE0-D3(BJ)": {"imaginary_wavenumber_cm⁻¹": 1221, "breaking": [{"bond": "N–H", "length_Å": 1.278, "order": 0.45}, {"bond": "Hf–N", "length_Å": 2.27, "order": 0.46}], "forming": [{"bond": "N–H", "length_Å": 1.311, "order": 0.39}, {"bond": "Hf–N", "length_Å": 2.307, "order": 0.43}], "moving_hydrogen's_intrinsic_charge_e": 0.3, "centre's_intrinsic_charge_e": 1.43, "atoms_Å": "Hf 0.000 0.000 0.000; C -3.203 0.466 -0.485; N -1.828 0.340 -0.865; C -1.669 0.501 -2.295; H -3.616 1.450 -0.758; H -3.836 -0.288 -0.978; H -3.321 0.345 0.590; H -2.231 -0.257 -2.859; H -0.616 0.405 -2.592; H -2.008 1.490 -2.638; C 1.946 -2.137 -1.093; N 0.573 -1.725 -0.939; C -0.323 -2.647 -1.592; H 2.240 -2.194 -2.151; H 2.625 -1.438 -0.599; H 2.124 -3.131 -0.656; H -1.359 -2.323 -1.482; H -0.239 -3.659 -1.169; H -0.108 -2.733 -2.668; C 2.442 1.795 -0.597; N 1.007 1.708 -0.505; C 0.385 2.953 -0.883; H 2.914 0.852 -0.312; H 2.846 2.577 0.065; H 2.773 2.037 -1.618; H -0.702 2.876 -0.823; H 0.701 3.778 -0.227; H 0.646 3.245 -1.911; C -1.528 1.081 2.650; N -1.047 -0.122 2.011; C -1.827 -1.290 2.349; H -0.851 1.915 2.443; H -2.526 1.379 2.303; H -1.585 0.963 3.741; H -1.368 -2.187 1.923; H -1.887 -1.433 3.437; H -2.856 -1.240 1.970; N 1.418 -0.404 1.775; H 0.230 -0.312 2.239; H 1.852 -1.307 1.909; H 2.055 0.304 2.113"}}, "rates": {"method": "Transition-state theory for this one path, with no tunnelling or recrossing, for a free precursor molecule in 100 Pa of the co-reactant. It's capped where the step or its reverse would outrun the collisions of hard spheres 5 Å across. Where the two bind by over about 90 kJ/mol, most of the precursor can be held as their complex, and reacts more slowly than this. It's the forward rate alone, in the high-pressure limit, so a small molecule at a reactor's pressure can be far slower, and a surface far faster. The rates aren't checked against measurements, and an error of 10 kJ/mol changes one 8-fold at 300 °C. The methods share their entropies, whose error can be tenfold too, and isn't in the spread.", "200 °C": {"log10_of_the_rate_per_s": {"ωB97M-V": 0.0, "PBE0-D3(BJ)": 0.4, "r²SCAN-D4": 0.6, "ωB97M(2)": -0.1, "CCSD(T)": 0.1}, "spread_across_methods_in_powers_of_ten": 0.7, "in_ωB97M-V": {"set_by": "the saddle", "ΔH_kJ_per_mol": 9, "log10_of_the_prefactor_of_exp(−ΔH/RT)_per_s": 1.1}}, "300 °C": {"log10_of_the_rate_per_s": {"ωB97M-V": 0.4, "PBE0-D3(BJ)": 0.7, "r²SCAN-D4": 0.8, "ωB97M(2)": 0.3, "CCSD(T)": 0.4}, "spread_across_methods_in_powers_of_ten": 0.6, "in_ωB97M-V": {"set_by": "the saddle", "ΔH_kJ_per_mol": 10, "log10_of_the_prefactor_of_exp(−ΔH/RT)_per_s": 1.3}}, "400 °C": {"log10_of_the_rate_per_s": {"ωB97M-V": 0.6, "PBE0-D3(BJ)": 0.9, "r²SCAN-D4": 1.0, "ωB97M(2)": 0.6, "CCSD(T)": 0.7}, "spread_across_methods_in_powers_of_ten": 0.5, "in_ωB97M-V": {"set_by": "the saddle", "ΔH_kJ_per_mol": 11, "log10_of_the_prefactor_of_exp(−ΔH/RT)_per_s": 1.5}}}, "species": [{"species": "Hf(NMe2)4", "name": "tetrakis(dimethylamido)hafnium (TDMAH)", "formula": "C8H24HfN4", "spin": "singlet", "starts_relaxed": {"by the learned potential": 32, "by DFT, until clearly higher": 2}, "in_PBE0-D3(BJ)": {"bonds_to_the_centre": [{"ligand": "NMe2", "count": 4, "distances_Å": {"Hf–N": 2.037}, "bond_order": 0.95, "relaxed_force_constant_N_per_m": 295, "ligand's_intrinsic_charge_e": -0.35}], "angles_degrees": {"N–Hf–N": [109, 110]}, "centre's_charge_e": {"intrinsic": 1.38, "Bader": 2.45}, "dipole_moment_D": 0.01, "highest_filled_level_eV": -5.77, "orbital_gap_eV": 5.47, "zero_point_energy_kJ_per_mol": 851.6, "entropy_at_298_K_J_per_mol_K": 632, "strongest_harmonic_infrared_bands_[cm⁻¹,km/mol]": [[989, 544], [1214, 177], [1290, 211], [2962, 997], [2994, 418]], "atoms_Å": "Hf 0.000 0.000 0.000; C -2.978 0.730 -0.700; N -1.653 0.371 -1.131; C -1.562 0.243 -2.564; H -3.298 1.694 -1.122; H -3.725 -0.018 -1.006; H -3.022 0.812 0.388; H -2.258 -0.514 -2.956; H -0.553 -0.059 -2.868; H -1.789 1.190 -3.077; C 2.290 -1.946 -0.928; N 0.897 -1.706 -0.658; C 0.079 -2.859 -0.944; H 2.461 -2.215 -1.982; H 2.885 -1.056 -0.715; H 2.688 -2.770 -0.318; H -0.980 -2.644 -0.759; H 0.353 -3.722 -0.319; H 0.166 -3.176 -1.994; C 2.376 1.677 0.791; N 1.301 1.558 -0.163; C 1.300 2.635 -1.117; H 2.343 0.863 1.524; H 2.324 2.622 1.354; H 3.363 1.642 0.306; H 0.472 2.526 -1.822; H 1.192 3.615 -0.628; H 2.233 2.668 -1.699; C -0.897 0.944 2.714; N -0.543 -0.226 1.950; C -0.604 -1.430 2.736; H -0.818 1.850 2.104; H -1.929 0.893 3.092; H -0.238 1.082 3.585; H -0.325 -2.298 2.136; H 0.078 -1.389 3.599; H -1.614 -1.607 3.134"}}, {"species": "NH3", "name": "ammonia", "formula": "H3N", "smiles": "N", "spin": "singlet"}, {"species": "Hf(NH2)(NMe2)3", "name": "amidotris(dimethylamido)hafnium", "formula": "C6H20HfN4", "spin": "singlet", "starts_relaxed": {"by the learned potential": 32, "by DFT, until clearly higher": 2}, "in_PBE0-D3(BJ)": {"bonds_to_the_centre": [{"ligand": "NH2", "count": 1, "distances_Å": {"Hf–N": 2.049}, "bond_order": 0.98, "relaxed_force_constant_N_per_m": 287, "ligand's_intrinsic_charge_e": -0.39}, {"ligand": "NMe2", "count": 3, "distances_Å": {"Hf–N": 2.031}, "bond_order": 0.95, "relaxed_force_constant_N_per_m": 286, "ligand's_intrinsic_charge_e": -0.34}], "angles_degrees": {"N–Hf–N": [108, 109, 110, 112]}, "centre's_charge_e": {"intrinsic": 1.39, "Bader": 2.46}, "dipole_moment_D": 0.41, "highest_filled_level_eV": -5.83, "orbital_gap_eV": 5.49, "zero_point_energy_kJ_per_mol": 703.1, "entropy_at_298_K_J_per_mol_K": 585, "strongest_harmonic_infrared_bands_[cm⁻¹,km/mol]": [[419, 145], [988, 359], [1293, 157], [2964, 642], [2998, 302]], "atoms_Å": "Hf 0.000 0.000 0.000; N 1.596 -1.255 -0.277; H 1.578 -2.192 -0.654; H 2.544 -1.059 0.012; C -2.109 -2.021 -0.441; N -1.691 -1.010 0.498; C -2.550 -0.932 1.648; H -2.094 -3.030 -0.002; H -1.449 -2.041 -1.318; H -3.126 -1.839 -0.816; H -3.585 -0.688 1.366; H -2.584 -1.882 2.201; H -2.204 -0.157 2.335; C 0.799 0.767 2.734; N 0.468 1.335 1.448; C 0.536 2.772 1.443; H 1.817 1.033 3.052; H 0.109 1.103 3.522; H 0.748 -0.328 2.705; H 0.283 3.161 0.456; H 1.543 3.132 1.701; H -0.160 3.214 2.170; C 0.637 1.436 -2.643; N -0.386 1.043 -1.706; C -1.700 1.427 -2.157; H 0.470 0.995 -3.638; H 0.671 2.527 -2.775; H 1.623 1.110 -2.305; H -1.789 2.518 -2.267; H -1.941 0.984 -3.135; H -2.464 1.102 -1.447"}}, {"species": "HNMe2", "name": "dimethylamine", "formula": "C2H7N", "smiles": "CNC", "spin": "singlet"}], "run_times": ["search over shapes, conformers and spins, with the learned potential OrbMol-v2, 4 runs (4 to 37 atoms): 11 to 566 s each on 4 vCPUs (AMD EPYC).", "PBE0-D3(BJ) relaxations and vibrations, in the DFT code, 2 runs (31 to 37 atoms): 446 to 608 s each on 16 vCPUs (AMD EPYC).", "single points in four functionals, with PBE0's charges and bond orders, in the DFT code, 3 runs (31 to 41 atoms): 144 to 234 s each on 16 vCPUs (AMD EPYC).", "PBE0-D3(BJ) relaxations and vibrations, in the DFT code, 2 runs (4 to 10 atoms): 7 to 17 s each on 4 vCPUs (AMD EPYC).", "single points in four functionals, with PBE0's charges and bond orders, in the DFT code, 2 runs (4 to 10 atoms): 15 to 28 s each on 4 vCPUs (AMD EPYC).", "PBE0 single points without and with spin–orbit coupling, in the DFT code, 3 runs (31 to 41 atoms): 11 to 15 s each on 16 vCPUs (AMD EPYC).", "CCSD(T) in a triple-zeta basis, and MP2 in a quadruple-zeta one, in the DFT code, 2 runs (37 to 41 atoms): 112 to 177 s each on one H100.", "PBE0 single points without and with spin–orbit coupling, in the DFT code, 2 runs (4 to 10 atoms): 3 to 4 s each on 4 vCPUs (AMD EPYC).", "CCSD(T) in a triple-zeta basis, and MP2 in a quadruple-zeta one, in the DFT code (4 atoms): 3 s on 4 vCPUs (AMD EPYC).", "CCSD(T) in a triple-zeta basis, and MP2 in a quadruple-zeta one, in the DFT code (31 atoms): 63 s on one H200.", "CCSD(T) in a triple-zeta basis, and MP2 in a quadruple-zeta one, in the DFT code (10 atoms): 11 s on 8 vCPUs (AMD EPYC).", "search for the saddle point, with the learned potential OrbMol-v2 (41 atoms): 2,080 s on 4 vCPUs (AMD EPYC).", "PBE0-D3(BJ) saddle search and vibrations, in the DFT code (41 atoms): 425 s on 16 vCPUs (AMD EPYC)."]}